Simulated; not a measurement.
{"formula": "Ba3TaO6", "space_group": "C2/m", "property": "magnetocrystalline anisotropy and orbital moments", "method": {"name": "r²SCAN with spin–orbit coupling, by second variation with a local stand-in for r²SCAN's exchange–correlation kernel in the spins' response", "program": "dft", "known_error": "On 20 ferromagnetic metals in our tests, given their measured structures and orders, it had the measured easy direction for 15 and the anisotropy constant within a factor of two for 10, but another order can reverse its sign."}, "notes": ["These values belong to the calculated collinear order, which may well not be the real one, and another order would have others.", "The finest k-mesh has 1,728 points, with 103 empty bands and a smearing of 0.1 eV.", "An element's sites are numbered as they come in the structure.", "The remaining notes are on the crystal's structure and ground state.", "Without a U, r²SCAN can turn an insulating oxide or halide with moments into a metal.", "r²SCAN can give a metal moments that are too large, or that the real one lacks, and can choose the wrong order."], "caution": "The crystal's structure or ground state is in some doubt; see the notes after the results.", "structure": {"cell": {"a": 10.619, "b": 6.17, "c": 6.361, "beta": 122.88}, "sites": [["Ba", "2a", 0, 0, 0], ["Ba", "4i", 0.2412, 0, 0.7218], ["Ta", "2d", 0, 0.5, 0.5], ["O", "4i", 0.2928, 0, 0.1888], ["O", "8j", 0.064, 0.2738, 0.3538]], "relaxed_in": "r²SCAN", "starting_structure": "a calculated one from the Alexandria database"}, "values": {"anisotropy_constant_MJ_per_m3": null}, "ground_state": {"method": "r²SCAN", "program": "dft", "energy_above_hull_meV_per_atom": 104, "magnetic_order": "ferromagnetic", "kind_of_order_is_decided_in_this_method": false}, "notes_on_the_results": {"notes": ["None of the figures below is given as a value, since it is an oxide or a halide that comes out as a metal, which is often false and then spoils the anisotropy.", "Spin–orbit coupling is added to the collinear state by second variation. In r²SCAN the spin moments within atomic spheres are O1 0.25, O2 0.12 μB. The net spin moment gives μ₀M = 0.07 T.", "The easiest direction comes out as b. Spins along [1 0 0.41] cost 0.0292 meV per magnetic atom more, and along [0.21 0 1], the hardest, 0.1049. The barrier between the first two is K = 0.053 MJ/m³, to within about 0.036 from the k-points and their smearing.", "Orbital moments within atomic spheres, in second variation, with the spins along b and then along [1 0 0.41], and positive where parallel to the atom's spin: Ta −0.003 and −0.003; O1 −0.001 and 0.004 μB.", "The remaining notes are on the crystal's structure and ground state.", "The magnetic order is undecided, since the lowest states are too close to rank with confidence."]}, "run_times": {"this_property": ["r²SCAN single point with force-theorem magnetic anisotropy, 2 runs (10 atoms, 6×6×6 k-mesh, spin-polarised): 35 s and 1.8 min (12×12×12 k-mesh for the non-self-consistent bands) on 16 vCPUs (AMD EPYC).", "pymatgen, Ewald sums of magnetic dipoles: 2 s on 4 vCPUs (AMD EPYC).", "Together these used 37 vCPU-minutes."]}}